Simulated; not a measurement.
{"formula": "La2GeAt2", "space_group": "R-3m", "property": "refractive index and optical absorption", "method": {"name": "r²SCAN with spin–orbit coupling, by independent particles, with the shift that would give HSE06's gap without the coupling, and without excitons, local fields or phonons", "program": "dft", "known_error": "In our tests it missed 15 measured gaps of compounds of Tl, Pb or Bi by 0.4 eV on average, mostly too low, and eight refractive indices were 4% too high."}, "notes": ["Each transition is smeared by 0.1 eV, which limits how well an onset is placed.", "Local fields would lower the index and the absorption most for light polarised perpendicular to its layers. In our tests on four layered semiconductors, that index less the one within the layers was 0.2 to 0.6 too high, so a large birefringence may be half the real one, and a small one many times too small or of the wrong sign. r²SCAN misplaces the f levels of La, so the transitions from or to them are unreliable.", "The remaining notes are on the crystal's structure and ground state.", "Nearly all the compounds of At from which the hull is built are copies of like elements' compounds, so a missing competing phase is likelier than usual.", "Spin–orbit coupling, left out unless a result names it, is strong in At. In our r²SCAN tests it raised four astatides' formation energies by 0.2 eV per At atom, lowered KAtF₄'s by as much, and narrowed the astatides' gaps by up to 0.9 eV.", "The ground state's two gaps alone don't show whether spin–orbit coupling has inverted the bands.", "With spin–orbit coupling a gap in r²SCAN+rVV10 is usually too narrow, unless the bands are inverted, so it needn't be nearer the real one than the gap without."], "caution": "Some of these results are doubtful; see the notes after them.", "structure": {"cell": {"a": 4.492, "c": 33.33}, "sites": [["La", "6c", 0, 0, 0.3834], ["Ge", "3a", 0, 0, 0], ["At", "6c", 0, 0, 0.2177]], "relaxed_in": "r²SCAN+rVV10", "starting_structure": "a guess, made by putting other elements into another crystal's structure, with its cell estimated from like compounds, by learned potentials and a fit to DFT's volumes"}, "values": {"refractive_index_at_long_wavelengths": 3.49, "electronic_permittivity": 12.2, "refractive_index_at_589_nm": 2.46, "refractive_index_at_589_nm_by_polarisation": {"across c": 2.21, "along c": 2.92}, "birefringence_at_long_wavelengths": 0.71, "birefringence_at_589_nm": 0.706, "abbe_number": null, "onset_of_direct_absorption_at_1_per_μm_eV": 0.66, "onset_above_band_gap_eV": 0.23, "onset_of_direct_absorption_at_10_per_μm_eV": 0.79, "direct_absorption_at_589_nm_per_μm": 20, "efficiency_of_an_ideal_solar_cell_0.5_μm_thick_by_direct_absorption_percent": 9.9}, "ground_state": {"method": "r²SCAN+rVV10", "program": "dft", "energy_above_hull_meV_per_atom": 0, "magnetic_order": "none"}, "notes_on_the_results": {"notes": ["Every transition is moved up by 0.14 eV, which without the coupling would make the least direct gap 0.74 eV, as in HSE06. The coupling narrows r²SCAN's least direct gap by 0.08 eV, to 0.52 eV, which the shift makes 0.66 eV. It narrows r²SCAN's band gap by 0.24 eV, and the same change turns the 0.67 eV in HSE06 into 0.42 eV.", "Some polarisation reaches 1 per μm at 0.66 eV, and at 0.96 eV all of them do, a spread of 0.31 eV. By axis, it is first reached at 0.66 eV across c and 0.96 eV along c.", "Up to 8 eV, the mean ε₂, smoothed by 0.1 eV, has peaks of 9.2 at 0.9 eV, 8.4 at 4.3 eV and 8.7 at 6.0 eV.", "Light of 589 nm lies above the direct gap, so the index there is the real part of a complex one, which we haven't tested and which can change fast with the wavelength. The mean index rises by 0.2081 from 656 to 486 nm, for an Abbe number of 7.0, which doesn't count, since the crystal absorbs at or near those wavelengths.", "Sunlight (AM1.5G) offers 66.8 mA/cm² above the band gap of 0.42 eV, of which a film 500 nm thick on a mirror, with no reflection at its front, absorbs 61.1 by direct transitions. With only the radiative loss of a perfect absorber with that gap, a film's efficiency would be 9.9%.", "Without the coupling, by the same functional and shift, absorption would reach 1 per μm at 0.74 eV, which is 0.07 eV above its band gap of 0.67 eV; the spread between polarisations would be 0.27 eV; at 589 nm the absorption would be 21 per μm and the index 2.60; a film's efficiency would be 21.1%.", "The remaining notes are on the crystal's structure and ground state.", "At its size, the gap in r²SCAN+rVV10 is typically 20 to 40% too narrow, by our tests, and can be under half the real one."]}, "run_times": {"this_property": ["r²SCAN single point, 2 runs (5 atoms): 9 s (50 k-points) and 17 s (242 k-points) on 4 vCPUs (Intel Xeon).", "r²SCAN single point with band energies, 2 runs (5 atoms, 121 k-points): 16 s (bands at 95 k-points) and 21 s (bands at 35 k-points) on 4 vCPUs (Intel Xeon).", "HSE06 single point with band energies (5 atoms, 100 k-points, bands at 3 k-points): 41 s on 16 vCPUs (Intel Xeon).", "r²SCAN+SOC single point with band energies (5 atoms, 100 k-points, with a search for the band edges over many further k-points): 95 s on 16 vCPUs (Intel Xeon).", "r²SCAN+SOC ground state and band symmetries (5 atoms, 6×6×6 k-mesh): 32 s on 16 vCPUs (Intel Xeon).", "r²SCAN+SOC single point with independent-particle optics (5 atoms, 392 k-points, 10,584-point k-mesh for the optics, 116 empty bands): 26 min on 32 vCPUs (Intel Xeon).", "r²SCAN single point with independent-particle optics (5 atoms, 392 k-points, 10,584-point k-mesh for the optics, 58 empty bands): 4.4 min on 16 vCPUs (Intel Xeon).", "r²SCAN single point with independent-particle optics (5 atoms, 200 k-points, 58 empty bands, k·p interpolation between the k-points): 3.0 min on 4 vCPUs (Intel Xeon).", "Together these used 16 vCPU-hours."]}}